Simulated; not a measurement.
{"formula": "TaRu3", "space_group": "Imm2", "property": "electric field gradients and quadrupole couplings", "method": {"name": "r²SCAN", "program": "dft", "known_error": "In our tests on 74 crystals, 83 quadrupole couplings of various elements lay typically 10% from the measured ones, and within 25% four times in five, though small ones can be far off."}, "notes": ["The gradients are for atoms at rest. Vzz is the tensor's principal value of largest size. A coupling is the size of eQVzz/h, for the isotope's tabulated quadrupole moment Q (Stone, IAEA, INDC(NDS)-0833, 2021). A site's number counts its element's sites in the structure's order.", "Spin–orbit coupling is left out, which can move the gradients at and beside Ta. In our tests it moved some heavy elements' by next to nothing, and Bi's in Bi₂Se₃ by over half."], "caution": "Some of these results are doubtful; see the notes after them.", "values": {"sites": {"Ta": {"Vzz_1e21_V_per_m2": 7.13, "asymmetry": 0.82, "isotope": "181Ta", "quadrupole_coupling_size_MHz": 547, "highest_NQR_line_MHz": 109}, "Ru1": {"Vzz_1e21_V_per_m2": -1.62, "asymmetry": 0.11, "Vzz_axis": "along c", "isotope": "101Ru", "quadrupole_coupling_size_MHz": 18.1, "highest_NQR_line_MHz": 5.41}, "Ru2": {"Vzz_1e21_V_per_m2": -2.49, "asymmetry": 0.85, "Vzz_axis": "towards a neighbouring Ru", "isotope": "101Ru", "quadrupole_coupling_size_MHz": 27.7, "highest_NQR_line_MHz": 7.51}}}, "structure": {"cell": {"a": 2.786, "b": 8.773, "c": 4.751}, "sites": [["Ta", "2a", 0, 0, 0], ["Ru", "2b", 0, 0.5, 0.0051], ["Ru", "4d", 0, 0.2473, 0.6739]], "relaxed_in": "r²SCAN", "starting_structure": "a calculated one from the Alexandria database"}, "ground_state": {"method": "r²SCAN", "program": "dft", "energy_above_hull_meV_per_atom": 103, "magnetic_order": "none"}, "notes_on_the_results": {"notes": ["By Löwdin's projections, Ru1's d orbitals hold 7.26 electrons, and dxy + dx²−y² − (dxz + dyz)/2 − dz² is −0.17, with z along the axis of Vzz; Ru2's d orbitals hold 7.25 electrons, and dxy + dx²−y² − (dxz + dyz)/2 − dz² is −0.02, with z along the axis of Vzz. These counts move charge from anions to cations, so they compare only between sites with like neighbours, and to about 0.03 electron. A positive imbalance makes Vzz more positive, but uneven p orbitals, which aren't counted, often outweigh it.", "At Ta, a coarser mesh of k-points may change the gradient by up to a quarter, or by 0.04 × 10²¹ V/m² where it is small.", "Where the asymmetry is near 1, Vzz's sign and axis say little.", "The remaining notes are on the crystal's structure and ground state.", "Another structure of this formula, one from the Materials Project in space group Pm-3m, lies 38 meV per atom below the crystal."]}, "run_times": {"this_property": ["r²SCAN single point with electric field gradients, 2 runs (4 atoms): 15 s (7,680 k-points) and 27 s (18,432 k-points) on 16 vCPUs (AMD EPYC).", "r²SCAN single point (4 atoms, 3,645 k-points): 52 s on 4 vCPUs (AMD EPYC).", "Together these used 15 vCPU-minutes."]}}